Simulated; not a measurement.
{"formula": "SrPt2O6", "space_group": "P-31m", "property": "lattice thermal conductivity", "of": {"temperature_K": 600}, "method": {"name": "the phonons' Boltzmann equation with three-phonon, four-phonon and isotope scattering but none by electrons or spins, and wave-like tunnelling between branches, on forces from r²SCAN", "program": "The DFT code, phono3py 4.13 and FourPhonon 1.3, with our own scripts for the force constants", "known_error": "In our test on six metals, against the lattice's part in published calculations that have the electrons' scattering, three came within 15% and three were about 2 to 4 times too high, and four carbides and nitrides that we checked for their high values were 4 to 9 times too high."}, "notes": ["The crystal is taken as perfectly ordered, and any mixing of its elements on one kind of site, as in a solid solution, would usually lower the conductivity, and greatly if their masses differ widely.", "The conductivity is a mean over directions, for the perfect lattice as it is at 0 K, whether or not that survives to this temperature.", "The force constants were fitted to the forces in 50 randomly displaced supercells, without the long-range forces of Born charges, which need a gap.", "The forces are those of the antiferromagnetic state that was calculated, at 0 K. Heat that the spins carry is left out, and so is their scattering of phonons. That scattering would lower the lattice's part, above all where the spins are disordered.", "In r²SCAN the crystal has no gap, or one of under 0.1 eV. Heat that electrons carry, which is most of a good metal's, is left out, and so is their scattering of phonons. In our test, InAs, InSb and black phosphorus, whose calculated gaps are under 0.1 eV, came within 13% of their measured conductivities. Cu, TiC and θ-TaN came within 15% of the lattice's part in published calculations that have that scattering, but W was 4 times as high. Al was about 2 to 3.5 times as high as published even without it. TiN, HfN, TaC and NbC, which were checked for their high values, were 4 to 9 times as high as published lattice parts.", "The strongest bonds set the cubic forces' share, which says little of a loosely held atom.", "The carriers' medians are weighted by the heat that each mode carries, and that of the free path needn't be the product of the other two. These medians follow whichever modes still carry the heat, so more scattering can raise them.", "The carriers' speed along a direction is only its part that way, and the figures that name no direction are of the mean.", "Branches are counted from the lowest at each wavevector.", "The phonons' mesh has 1,089 wavevectors, and a listed mode's share of the heat is that of all its equivalent wavevectors together. The modes nearest Γ also stand for the longer waves that the mesh misses, so their shares, and those of the lowest frequencies, depend on the mesh.", "Tunnelling between branches is in the conductivity, and is left out of the shares of the heat and of the medians.", "The heat capacity and the diffusivity too are the vibrations' alone.", "The supercells' electrons are smeared by 0.2 eV, which weakens any anomaly that comes from the Fermi surface.", "Wavevectors q are in the reciprocal axes of the conventional cell.", "The values leave out spin–orbit coupling.", "The remaining notes are on the crystal's structure and ground state.", "Without a U, r²SCAN can turn an insulating oxide or halide with moments into a metal.", "The magnetic orders were compared without spin–orbit coupling, which is strong on Pt, and can change which is lowest.", "r²SCAN can give a metal moments that are too large, or that the real one lacks, and can choose the wrong order."], "caution": "Some of these results are doubtful; see the notes after them.", "structure": {"cell": {"a": 5.247, "c": 5.334}, "sites": [["Sr", "1a", 0, 0, 0], ["Pt", "2d", "1/3", "2/3", 0.5], ["O", "6k", 0.3731, 0, 0.298]], "relaxed_in": "r²SCAN", "starting_structure": "a calculated one from the Alexandria database"}, "values": {"conductivity_W_per_m_K": 3.5, "conductivity_by_axis_W_per_m_K": {"a": 4.5, "b": 4.5, "c": 1.5}, "isotopically_pure_conductivity_W_per_m_K": 3.5, "conductivity_in_100_nm_grains_W_per_m_K": 2.9, "conductivity_by_axis_within_one_100_nm_grain_W_per_m_K": {"a": 3.7, "b": 3.7, "c": 1.3}, "frequency_below_which_heat_is_carried_in_100_nm_grains_cm-1": {"50%": 68, "90%": 199}, "percent_of_heat_by_the_lowest_three_branches_in_100_nm_grains": 72, "lattice_thermal_diffusivity_mm2_per_s": 1.3, "isochoric_heat_capacity_MJ_per_m3_K": 2.72, "heat_carriers": {"median_free_path_nm": 11, "median_speed_km_per_s": 2.2, "median_lifetime_ps": 4.9, "percent_of_heat_capacity_that_carries_half_the_heat": 2.7}, "heat_carriers_along_the_best_direction": {"median_speed_km_per_s": 1.9, "median_lifetime_ps": 4.6, "percent_of_heat_capacity_that_carries_half_the_heat": 1.6}, "heat_carriers_along_the_worst_direction": {"median_speed_km_per_s": 1.2, "median_lifetime_ps": 7.3, "percent_of_heat_capacity_that_carries_half_the_heat": 0.69}, "frequency_below_which_heat_is_carried_cm-1": {"50%": 62, "90%": 188}, "percent_of_heat_by_frequency_cm-1": {"0 to 50": 35, "50 to 100": 41, "100 to 150": 9, "150 to 200": 7, "200 to 250": 3, "250 to 300": 2, "over 300": 4}, "percent_of_heat_by_branch": {"1": 19, "2": 23, "3": 34, "4": 2, "5": 2, "6": 2, "7 to 27": 18}, "modes_that_carry_the_most_heat": [{"branch": 3, "at": "q = (1/11, 0, 0)", "equivalent_wavevectors": 6, "frequency_cm-1": 35, "speed_km_per_s": 5.1, "lifetime_ps": 34, "percent_of_heat": 8.3}, {"branch": 3, "at": "q = (1/11, 0, 1/9)", "equivalent_wavevectors": 12, "frequency_cm-1": 42, "speed_km_per_s": 4.4, "lifetime_ps": 11, "percent_of_heat": 3.6}, {"branch": 1, "at": "q = (1/11, 0, 1/9)", "equivalent_wavevectors": 12, "frequency_cm-1": 20, "speed_km_per_s": 2.1, "lifetime_ps": 36, "percent_of_heat": 2.8}, {"branch": 3, "at": "q = (1/11, 1/11, 0)", "equivalent_wavevectors": 6, "frequency_cm-1": 59, "speed_km_per_s": 4.8, "lifetime_ps": 10, "percent_of_heat": 1.8}, {"branch": 3, "at": "q = (2/11, 0, 1/9)", "equivalent_wavevectors": 12, "frequency_cm-1": 70, "speed_km_per_s": 4.5, "lifetime_ps": 6.3, "percent_of_heat": 1.7}, {"branch": 3, "at": "q = (2/11, 0, 0)", "equivalent_wavevectors": 6, "frequency_cm-1": 68, "speed_km_per_s": 4.8, "lifetime_ps": 8.6, "percent_of_heat": 1.4}, {"branch": 3, "at": "q = (2/11, −1/11, 1/9)", "equivalent_wavevectors": 6, "frequency_cm-1": 65, "speed_km_per_s": 4.7, "lifetime_ps": 7.2, "percent_of_heat": 1.1}, {"branch": 2, "at": "q = (1/11, 1/11, 0)", "equivalent_wavevectors": 6, "frequency_cm-1": 27, "speed_km_per_s": 2.5, "lifetime_ps": 23, "percent_of_heat": 1.1}], "heat_capacity_weighted_anharmonic_linewidth_percent_of_frequency": 2.8, "cubic_forces_at_classical_thermal_displacements_percent_of_harmonic": 20, "four_phonon_percent_of_heat_carrying_phonons_scattering": 12, "tunnelling_percent_of_conductivity": 7}, "ground_state": {"method": "r²SCAN", "program": "dft", "energy_above_hull_meV_per_atom": 52, "magnetic_order": "antiferromagnetic"}, "notes_on_the_results": {"notes": ["The conductivity would be 14% higher without four-phonon scattering, and 1% lower in the relaxation-time approximation.", "Our own correction for the longest sound waves, which phono3py's mesh samples poorly, gives 8% of the conductivity.", "The grains' walls are taken to scatter every phonon. The conductivity in grains includes 0.24 W/(m K) of tunnelling, which was calculated again with the walls' scattering added to the modes' widths. The values by axis within one grain include tunnelling.", "Tunnelling isn't calculated again for the mean values without four-phonon scattering and with one isotope of each element, but is held at 0.24 W/(m K).", "By the fitted force constants, the lowest optical mode at Γ is 120 cm⁻¹, moving the atoms mostly perpendicular to c, with 84% of its kinetic energy on Sr and 13% on Pt; and the lowest mode of the waves that double the cell, at L, is 38 cm⁻¹, moving the atoms mostly perpendicular to c, with 59% of its kinetic energy on Pt, 25% on Sr and 16% on O. Under 40 cm⁻¹ the fit can be off by tens of cm⁻¹, and can hide a weak instability. A mode can be low because its atoms are heavy, so these shares needn't show which atom is held most loosely.", "A separate calculation of its harmonic spectrum, by frozen waves, found no imaginary mode at its own wavevectors.", "The remaining notes are on the crystal's structure and ground state.", "Spin–orbit coupling takes the ground state's density of states at the Fermi level from 0.13 to 0.39 per eV per atom."]}, "run_times": {"this_property": ["Drawing of randomly displaced supercells: 2 s on 4 vCPUs (AMD EPYC).", "r²SCAN single point, 56 runs (spin-polarised): from 29 s (54 atoms, 20 k-points) to 3.7 min (90 atoms, 30 k-points) on 16 vCPUs (AMD EPYC), summing to 75 min.", "phono3py and FourPhonon, phonon Boltzmann transport with three-phonon scattering and randomly sampled four-phonon processes, after a fit of force constants to given forces (9 atoms, 1,089 three-phonon q-points): 3.4 min on 16 vCPUs (AMD EPYC).", "Together these used 21 vCPU-hours."]}}